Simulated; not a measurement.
{"formula": "Mn3Pd4Ge", "space_group": "I4/mmm", "property": "electric field gradients and quadrupole couplings", "method": {"name": "r²SCAN", "program": "our DFT code", "known_error": "In our tests on 74 crystals, none a known magnet or with a U, 83 quadrupole couplings lay typically 10% from the measured ones, but small ones can be far off, and in four salts with nearly degenerate d orbitals Fe's Mössbauer splittings were mostly 1.6 to 3 times too large."}, "notes": ["The gradients are for atoms at rest. Vzz is the tensor's principal value of largest size. A coupling is the size of eQVzz/h, for the isotope's tabulated quadrupole moment Q (Stone, IAEA, INDC(NDS)-0833, 2021). A site's number counts its element's sites in the structure's order.", "The gradient at Pd is what is left of large parts that cancel. In our repeats of gradients over 0.3 × 10²¹ V/m² that passed our other checks, our DFT code's and VASP's sizes differed by over a quarter at 3 of 36 sites of Pd and 12 of 55 of Pt.", "The remaining notes are on the crystal's structure and ground state.", "r²SCAN can give a metal moments that are too large, or that the real one lacks, and can choose the wrong order.", "r²SCAN's large moments on Mn made several metals' volumes over 5% too large in our tests."], "caution": "Some of these results are doubtful; see the notes after them.", "values": {"sites": {"Mn1": {"Vzz_1e21_V_per_m2": -3.19, "asymmetry": 0.0, "Vzz_axis": "along c", "isotope": "55Mn", "quadrupole_coupling_size_MHz": 25.5, "highest_NQR_line_MHz": 7.64}, "Mn2": {"Vzz_1e21_V_per_m2": -1.73, "asymmetry": 0.0, "Vzz_axis": "along c", "isotope": "55Mn", "quadrupole_coupling_size_MHz": 13.8, "highest_NQR_line_MHz": 4.15}, "Pd": {"Vzz_1e21_V_per_m2": -4.64, "asymmetry": 0.78, "isotope": "105Pd", "quadrupole_coupling_size_MHz": 74.0, "highest_NQR_line_MHz": 20.3}, "Ge": {"Vzz_1e21_V_per_m2": 0.93, "asymmetry": 0.0, "isotope": "73Ge", "quadrupole_coupling_size_MHz": 4.41, "highest_NQR_line_MHz": 0.735}}}, "structure": {"cell": {"a": 4.041, "c": 14.493}, "sites": [["Mn", "2a", 0, 0, 0], ["Mn", "4e", 0, 0, 0.25], ["Pd", "8g", 0, 0.5, 0.123], ["Ge", "2b", 0, 0, 0.5]], "relaxed_in": "r²SCAN", "starting_structure": "a calculated one from the Alexandria database"}, "ground_state": {"method": "r²SCAN", "program": "our DFT code", "energy_above_hull_meV_per_atom": 37, "magnetic_order": "ferrimagnetic", "kind_of_order_is_decided_in_this_method": false}, "notes_on_the_results": {"notes": ["By Löwdin's projections, Mn1's d orbitals hold 5.46 electrons, and dxy + dx²−y² − (dxz + dyz)/2 − dz² is −0.02, with z along the axis of Vzz; Mn2's d orbitals hold 5.43 electrons, and dxy + dx²−y² − (dxz + dyz)/2 − dz² is −0.01, with z along the axis of Vzz. These counts move charge from anions to cations, so they compare only between sites with like neighbours, and to about 0.03 electron. A positive imbalance makes Vzz more positive, but uneven p orbitals, which aren't counted, often outweigh it.", "At Pd and Ge, a coarser mesh of k-points may change the gradient by up to a quarter, or by 0.04 × 10²¹ V/m² where it is small.", "The gradients are those of the magnetic state, whose order, uneven filling of the orbitals or slight distortion can give a site a gradient or an asymmetry that the structure's symmetry forbids. Where it makes a site's atoms differ, the largest is given. Vzz runs from −1.73 to −1.58 at Mn2 and from −4.64 to −3.88 at Pd. An NQR line leaves out the hyperfine field of that order, which would split it.", "The remaining notes are on the crystal's structure and ground state.", "The magnetic order is undecided, since most of the net moment is that of Mn spins, alone or in chains or layers, on which the other spins' couplings largely cancel, and no order was obtained that differs only in that these alternate.", "In its magnetic order, a distortion shifts atoms by up to 0.03 Å, which is averaged out in the structure that is given."]}, "run_times": {"this_property": ["Our DFT code, r²SCAN single point with electric field gradients, 2 runs (8 atoms, spin-polarised): 92 s (1,728 k-points) and 2.2 min (3,200 k-points) on 16 vCPUs (Intel Xeon).", "Our DFT code, r²SCAN single point (8 atoms, 784 k-points, spin-polarised): 2.9 min on 4 vCPUs (Intel Xeon).", "Together these used 71 vCPU-minutes."]}}